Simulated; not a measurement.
{"formula": "VRu5Ga4", "space_group": "P4/mmm", "property": "plasma frequency and Fermi velocity", "method": {"name": "r²SCAN", "program": "The DFT code and BoltzTraP2 26.3.1", "known_error": "In our tests on 28 metals, its plasma frequencies missed the measured ones by 13% in the median and were mostly too high, most of all in the magnets Fe and FeSn, at 1.7 and 2.6 times the measured."}, "notes": ["BoltzTraP2 interpolated the bands from 387 irreducible k-points. The sums over the Fermi surface are at 300 K, without spin–orbit coupling. The plasma frequency is Drude's, unscreened. All electrons are taken to have one mean free path λ, which isn't calculated. Correlations that make electrons heavier are left out."], "structure": {"cell": {"a": 3.003, "c": 14.919}, "sites": [["V", "1a", 0, 0, 0], ["Ru", "1d", 0.5, 0.5, 0.5], ["Ru", "2h", 0.5, 0.5, 0.0963], ["Ru", "2h", 0.5, 0.5, 0.2974], ["Ga", "2g", 0, 0, 0.2012], ["Ga", "2g", 0, 0, 0.3997]], "relaxed_in": "r²SCAN", "starting_structure": "a calculated one from the Alexandria database"}, "values": {"plasma_frequency_eV": 5.14, "rms_fermi_velocity_1e5_m_per_s": 4.71, "resistivity_times_mean_free_path_1e-16_ohm_m2": 10.9, "lowest_plasma_frequency_eV": 2.76, "highest_plasma_frequency_eV": 5.98, "resistivity_times_mean_free_path_along_best_axis_1e-16_ohm_m2": 8.16, "resistivity_times_mean_free_path_along_worst_axis_1e-16_ohm_m2": 34.3}, "ground_state": {"method": "r²SCAN", "program": "dft", "energy_above_hull_meV_per_atom": 33, "magnetic_order": "none"}, "notes_on_the_results": {"notes": ["The plasma frequency is 5.98 eV in the ab plane and 2.76 along c, with a root mean square of 5.14. On their own k-mesh, these sums have 0.61 states per eV and atom at the Fermi level.", "The resistivity times λ is 8.16 × 10⁻¹⁶ Ω m² in the ab plane and 34.3 along c, with a harmonic mean of 10.9."]}, "run_times": {"this_property": ["r²SCAN single point with band energies (10 atoms, 324 k-points, bands at 70 k-points): 15 s on 4 vCPUs (AMD EPYC).", "r²SCAN single point with band energies, 4 runs (10 atoms, 324 k-points): from 11 s (bands at 156 k-points) to 15 s (bands at 320 k-points) on 16 vCPUs (AMD EPYC), summing to 54 s.", "BoltzTraP2, band interpolation and Boltzmann transport, 3 runs (10 atoms, 12 bands): from 7 s (70 irreducible k-points) to 10 s (387 irreducible k-points) on 4 vCPUs (AMD EPYC), summing to 26 s.", "Together these used 17 vCPU-minutes."]}}